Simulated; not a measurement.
{"pair": "H–Mg", "atomic_numbers": [1, 12], "series": ["Short-range repulsion between H and another atom", "Short-range repulsion between Mg and another atom"], "about": "The energy of two neutral atoms as they're pushed together, over that of the separate atoms in the same method. It sets how an ion scatters and slows in plasma etching, sputtering and implantation. Each value is that of the lowest electronic state found with the nuclei at rest. A real collision can be too fast to stay in that state, and can eject electrons, and in a solid the neighbours change the last few eV.", "method": "All-electron calculations in PySCF, spin-unrestricted, with scalar relativity (spin-free X2C), Gaussian nuclei, density fitting and no spin–orbit coupling. The basis is Dyall's uncontracted all-electron triple-zeta one, to which we added even-tempered diffuse functions, and d and f functions in its gaps. It has no counterpoise correction. Of the functionals, r²SCAN is the main one, and only ωB97M-V has a term for dispersion.", "search": "At each distance r²SCAN searched the spins and the numbers of filled σ, π, δ and φ orbitals, in the like double-zeta basis, with real orbitals and the symmetry C2v. It moved one electron at a time, tried the neighbouring distances' configurations and orbitals, and tried opposite spins on the two atoms. The other methods ranked up to twelve of its configurations within 2 eV of its lowest, in that basis. Its own lowest few and each of theirs were then run in the triple-zeta basis, where each method gives its lowest. They all start from r²SCAN's orbitals, so they can miss a state that it puts higher or lacks, as where Hartree–Fock would part the two spins further, or slide into another of the same symmetry. No solution's stability was tested, so one may be a saddle point, and too high. For each free atom, up to eight within 2 eV were run in every method. A d-block atom was also run from every high-spin filling of its s and d orbitals, and of their hybrids. Under about 100 eV, Hartree–Fock then made a like search of its own for the pair, and gives the lower of its two results. MP2 and CCSD(T) weren't run on that search's states.", "correlated_methods": "CCSD(T) is unrestricted MP2 in the triple-zeta basis, plus the difference between CCSD(T) and MP2 in the double-zeta one, without its highest empty orbitals. For the pair it's the lowest over the configurations that are lowest in r²SCAN, ωB97M-V or MP2. A run with an amplitude over 0.6 has broken down, and isn't counted, for the pair or for an atom. CCSD(T) also needs the same Hartree–Fock determinant in both bases. So under 100 eV it isn't given where a jump in the difference between their MP2 correlation energies suggests otherwise, as at about 0.2% of points. MP2 and CCSD(T) correlate all 13 electrons.", "formulas": "ZBL, Kr–C and Molière aren't calculations of this pair. They're the general screened Coulomb formulas that simulators of sputtering and implantation use, with the last two on Firsov's screening length, as in SDTrimSP's manual (Mutzke et al., report IPP 2019-02).", "numerical_checks": "A sample of 89 pairs was searched again, about twice as widely. Atoms with open d shells are the hardest to search, and there is one such atom in 39 of those pairs, and two in 14. Of the sample's 1845 distances, the second search was over 0.05 eV lower at 5 (at worst by 0.08 eV, for Mg–La at 2.2 Å, or 4% of its energy of 2.11 eV), and the first at 4 (at worst by 0.12 eV, for Br–Zr at 2 Å, or 7.1% of its energy of -1.67 eV). At 24 test geometries of 12 pairs, a much finer grid, exact integrals on the same density, and dropping fewer nearly dependent functions each moved r²SCAN's repulsion by at most 0.004 eV, and at most 0.7%.", "lab_check": "This sort of pair hasn't been checked against measurements, which we have only for pairs of noble gases. Pairs of noble gases missed our check against 26 curves of 14 pairs, which were fitted to the scattering of fast beams between 1954 and 1974, and mostly come from one review (Leonas, Sov. Phys. Usp. 15, 266 (1973)). At the middles of those curves, from 0.4 to 78 eV, r²SCAN's closest approach is off by a mean 5.4% (the mark was 5%, the signed mean is +3.7% and the worst 13%), CCSD(T)'s by 5.4% and the ZBL formula's by 9.7%. In its changes between pairs, of a mean 0.61 Å, r²SCAN is off by 21% (the mark was a third), with the right sign in 219 of the 222 over 0.1 Å.", "free_atoms_in_r²SCAN": {"H": {"spin": 1, "highest_filled_level_eV": -8.03}, "Mg": {"spin": 0, "highest_filled_level_eV": -4.82}}, "energies_eV": [{"distance_Å": 0.05, "r²SCAN": 2541.0, "LDA": 2542.0, "PBE0": 2541.3, "ωB97M-V": 2541.3, "Hartree–Fock": 2541.9, "MP2": 2541.4, "CCSD(T)": 2541.2, "ZBL": 2528.7, "Kr–C": 2635.9, "Molière": 2513.1}, {"distance_Å": 0.07, "r²SCAN": 1640.9, "LDA": 1641.4, "PBE0": 1641.2, "ωB97M-V": 1641.4, "Hartree–Fock": 1641.9, "MP2": 1641.3, "CCSD(T)": 1641.2, "ZBL": 1620.7, "Kr–C": 1705.3, "Molière": 1621.8}, {"distance_Å": 0.1, "r²SCAN": 997.4, "LDA": 997.6, "PBE0": 997.6, "ωB97M-V": 997.9, "Hartree–Fock": 998.3, "MP2": 997.8, "CCSD(T)": 997.6, "ZBL": 976.7, "Kr–C": 1038.2, "Molière": 988.3}, {"distance_Å": 0.125, "r²SCAN": 710.5, "LDA": 710.7, "PBE0": 710.8, "ωB97M-V": 711.1, "Hartree–Fock": 711.4, "MP2": 710.9, "CCSD(T)": 710.8, "ZBL": 695.9, "Kr–C": 744.8, "Molière": 710.4}, {"distance_Å": 0.15, "r²SCAN": 526.8, "LDA": 527.0, "PBE0": 527.0, "ωB97M-V": 527.3, "Hartree–Fock": 527.5, "MP2": 527.1, "CCSD(T)": 527.0, "ZBL": 519.8, "Kr–C": 559.9, "Molière": 535.0}, {"distance_Å": 0.2, "r²SCAN": 312.6, "LDA": 312.8, "PBE0": 312.7, "ωB97M-V": 312.9, "Hartree–Fock": 313.1, "MP2": 312.8, "CCSD(T)": 312.7, "ZBL": 317.6, "Kr–C": 347.0, "Molière": 332.3}, {"distance_Å": 0.25, "r²SCAN": 199.4, "LDA": 199.6, "PBE0": 199.6, "ωB97M-V": 199.7, "Hartree–Fock": 199.9, "MP2": 199.6, "CCSD(T)": 199.5, "ZBL": 209.8, "Kr–C": 233.1, "Molière": 223.7}, {"distance_Å": 0.3, "r²SCAN": 134.9, "LDA": 134.9, "PBE0": 134.9, "ωB97M-V": 135.0, "Hartree–Fock": 135.3, "MP2": 135.0, "CCSD(T)": 134.8, "ZBL": 145.8, "Kr–C": 165.1, "Molière": 159.2}, {"distance_Å": 0.35, "r²SCAN": 95.92, "LDA": 95.8, "PBE0": 95.95, "ωB97M-V": 96.05, "Hartree–Fock": 96.36, "MP2": 96.04, "CCSD(T)": 95.9, "ZBL": 105.2, "Kr–C": 121.5, "Molière": 118.0}, {"distance_Å": 0.4, "r²SCAN": 71.31, "LDA": 71.06, "PBE0": 71.33, "ωB97M-V": 71.43, "Hartree–Fock": 71.82, "MP2": 71.45, "CCSD(T)": 71.31, "ZBL": 77.96, "Kr–C": 91.93, "Molière": 90.28}, {"distance_Å": 0.45, "r²SCAN": 55.03, "LDA": 54.67, "PBE0": 55.05, "ωB97M-V": 55.15, "Hartree–Fock": 55.63, "MP2": 55.2, "CCSD(T)": 55.07, "ZBL": 59.1, "Kr–C": 71.08, "Molière": 70.81}, {"distance_Å": 0.5, "r²SCAN": 43.71, "LDA": 43.27, "PBE0": 43.74, "ωB97M-V": 43.84, "Hartree–Fock": 44.41, "MP2": 43.92, "CCSD(T)": 43.8, "ZBL": 45.64, "Kr–C": 55.91, "Molière": 56.68}, {"distance_Å": 0.6, "r²SCAN": 28.98, "LDA": 28.49, "PBE0": 29.05, "ωB97M-V": 29.13, "Hartree–Fock": 29.84, "MP2": 29.27, "CCSD(T)": 29.18, "ZBL": 28.47, "Kr–C": 36.02, "Molière": 38.03}, {"distance_Å": 0.7, "r²SCAN": 19.52, "LDA": 19.08, "PBE0": 19.62, "ωB97M-V": 19.69, "Hartree–Fock": 20.41, "MP2": 19.83, "CCSD(T)": 19.76, "ZBL": 18.61, "Kr–C": 24.19, "Molière": 26.68}, {"distance_Å": 0.8, "r²SCAN": 12.86, "LDA": 12.53, "PBE0": 12.98, "ωB97M-V": 13.06, "Hartree–Fock": 13.68, "MP2": 13.15, "CCSD(T)": 13.1, "ZBL": 12.61, "Kr–C": 16.76, "Molière": 19.31}, {"distance_Å": 0.9, "r²SCAN": 8.105, "LDA": 7.886, "PBE0": 8.247, "ωB97M-V": 8.329, "Hartree–Fock": 8.822, "MP2": 8.368, "CCSD(T)": 8.325, "ZBL": 8.799, "Kr–C": 11.92, "Molière": 14.29}, {"distance_Å": 1.0, "r²SCAN": 4.744, "LDA": 4.614, "PBE0": 4.902, "ωB97M-V": 4.993, "Hartree–Fock": 5.372, "MP2": 4.992, "CCSD(T)": 4.957, "ZBL": 6.28, "Kr–C": 8.659, "Molière": 10.75}, {"distance_Å": 1.1, "r²SCAN": 2.41, "LDA": 2.347, "PBE0": 2.581, "ωB97M-V": 2.682, "Hartree–Fock": 2.97, "MP2": 2.654, "CCSD(T)": 2.624, "ZBL": 4.567, "Kr–C": 6.404, "Molière": 8.186}, {"distance_Å": 1.2, "r²SCAN": 0.821, "LDA": 0.805, "PBE0": 1.003, "ωB97M-V": 1.115, "Hartree–Fock": 1.332, "MP2": 1.068, "CCSD(T)": 1.041, "ZBL": 3.373, "Kr–C": 4.809, "Molière": 6.295}, {"distance_Å": 1.3, "r²SCAN": -0.233, "LDA": -0.218, "PBE0": -0.044, "ωB97M-V": 0.078, "Hartree–Fock": 0.243, "MP2": 0.022, "CCSD(T)": -0.006, "ZBL": 2.524, "Kr–C": 3.658, "Molière": 4.879}, {"distance_Å": 1.4, "r²SCAN": -0.908, "LDA": -0.874, "PBE0": -0.713, "ωB97M-V": -0.582, "Hartree–Fock": -0.453, "MP2": -0.641, "CCSD(T)": -0.67, "ZBL": 1.911, "Kr–C": 2.815, "Molière": 3.805}], "closest_approach": {"about": "The turning point of a head-on collision with that energy in the centre-of-mass frame, by interpolating each method's energies.", "values": [{"energy_eV": 1, "distance_Å": {"r²SCAN": 1.187, "LDA": 1.185, "PBE0": 1.2, "ωB97M-V": 1.209, "Hartree–Fock": 1.226, "MP2": 1.205, "CCSD(T)": 1.203, "ZBL": 1.647, "Kr–C": 1.831, "Molière": 1.972}, "formulas'_errors_in_%_of_r²SCAN's_distance": {"ZBL": 38.8, "Kr–C": 54.3, "Molière": 66.2}, "of_the_methods_but_Hartree–Fock": {"spread_in_%_of_r²SCAN's_distance": 2.0, "against_ZBL": "all stop the atoms closer together"}}, {"energy_eV": 3, "distance_Å": {"r²SCAN": 1.071, "LDA": 1.067, "PBE0": 1.079, "ωB97M-V": 1.084, "Hartree–Fock": 1.099, "MP2": 1.083, "CCSD(T)": 1.081, "ZBL": 1.24, "Kr–C": 1.375, "Molière": 1.498}, "formulas'_errors_in_%_of_r²SCAN's_distance": {"ZBL": 15.8, "Kr–C": 28.4, "Molière": 39.9}, "of_the_methods_but_Hartree–Fock": {"spread_in_%_of_r²SCAN's_distance": 1.6, "against_ZBL": "all stop the atoms closer together"}}, {"energy_eV": 10, "distance_Å": {"r²SCAN": 0.856, "LDA": 0.85, "PBE0": 0.859, "ωB97M-V": 0.861, "Hartree–Fock": 0.872, "MP2": 0.862, "CCSD(T)": 0.861, "ZBL": 0.864, "Kr–C": 0.954, "Molière": 1.026}, "formulas'_errors_in_%_of_r²SCAN's_distance": {"ZBL": 0.9, "Kr–C": 11.5, "Molière": 19.9}, "of_the_methods_but_Hartree–Fock": {"spread_in_%_of_r²SCAN's_distance": 1.4, "against_ZBL": "all stop the atoms closer together"}}, {"energy_eV": 30, "distance_Å": {"r²SCAN": 0.591, "LDA": 0.587, "PBE0": 0.592, "ωB97M-V": 0.593, "Hartree–Fock": 0.599, "MP2": 0.594, "CCSD(T)": 0.593, "ZBL": 0.588, "Kr–C": 0.645, "Molière": 0.666}, "formulas'_errors_in_%_of_r²SCAN's_distance": {"ZBL": -0.5, "Kr–C": 9.0, "Molière": 12.6}, "of_the_methods_but_Hartree–Fock": {"spread_in_%_of_r²SCAN's_distance": 1.1, "against_ZBL": "they disagree on the sign"}}, {"energy_eV": 100, "distance_Å": {"r²SCAN": 0.3435, "LDA": 0.3433, "PBE0": 0.3435, "ωB97M-V": 0.3437, "Hartree–Fock": 0.3442, "MP2": 0.3437, "CCSD(T)": 0.3435, "ZBL": 0.3581, "Kr–C": 0.3844, "Molière": 0.3803}, "formulas'_errors_in_%_of_r²SCAN's_distance": {"ZBL": 4.3, "Kr–C": 11.9, "Molière": 10.7}, "of_the_methods_but_Hartree–Fock": {"spread_in_%_of_r²SCAN's_distance": 0.1, "against_ZBL": "all stop the atoms closer together"}}, {"energy_eV": 300, "distance_Å": {"r²SCAN": 0.2043, "LDA": 0.2044, "PBE0": 0.2044, "ωB97M-V": 0.2044, "Hartree–Fock": 0.2045, "MP2": 0.2044, "CCSD(T)": 0.2043, "ZBL": 0.2064, "Kr–C": 0.2173, "Molière": 0.2121}, "formulas'_errors_in_%_of_r²SCAN's_distance": {"ZBL": 1.0, "Kr–C": 6.4, "Molière": 3.8}, "of_the_methods_but_Hartree–Fock": {"spread_in_%_of_r²SCAN's_distance": 0.1, "against_ZBL": "all stop the atoms closer together"}}, {"energy_eV": 1000, "distance_Å": {"r²SCAN": 0.0998, "LDA": 0.0998, "PBE0": 0.0998, "ωB97M-V": 0.0999, "Hartree–Fock": 0.0999, "MP2": 0.0998, "CCSD(T)": 0.0998, "ZBL": 0.0984, "Kr–C": 0.1026, "Molière": 0.0992}, "formulas'_errors_in_%_of_r²SCAN's_distance": {"ZBL": -1.4, "Kr–C": 2.8, "Molière": -0.6}, "of_the_methods_but_Hartree–Fock": {"spread_in_%_of_r²SCAN's_distance": 0.0, "against_ZBL": "all stop the atoms farther apart"}}]}, "momentum_transfer_cross_section": {"about": "The classical scattering integral of 1 − cos θ over the impact area, at that energy in the centre-of-mass frame, by our own quadrature. A calculated curve counts only where it's positive, so the pair's attraction is left out. The nuclear stopping is the energy that the moving atom loses to one at rest, integrated over the impact area, and so is that area times half its loss in a head-on collision. It's for the elements' mean masses, and leaves out electronic stopping.", "values": [{"energy_eV": 100, "area_Å²": {"r²SCAN": 0.562, "LDA": 0.558, "PBE0": 0.562, "ωB97M-V": 0.562, "Hartree–Fock": 0.568, "MP2": 0.563, "CCSD(T)": 0.562, "ZBL": 0.58, "Kr–C": 0.684, "Molière": 0.696}, "formulas'_errors_in_%_of_r²SCAN's_area": {"ZBL": 3.4, "Kr–C": 21.7, "Molière": 24.0}, "nuclear_stopping": {"H on Mg": {"energy_in_the_laboratory_eV": 104, "eV_Å²": {"r²SCAN": 4.47, "ZBL": 4.62}}, "Mg on H": {"energy_in_the_laboratory_eV": 2511, "eV_Å²": {"r²SCAN": 108.0, "ZBL": 111.0}}}}, {"energy_eV": 300, "area_Å²": {"r²SCAN": 0.204, "LDA": 0.204, "PBE0": 0.204, "ωB97M-V": 0.205, "Hartree–Fock": 0.205, "MP2": 0.205, "CCSD(T)": 0.204, "ZBL": 0.214, "Kr–C": 0.243, "Molière": 0.236}, "formulas'_errors_in_%_of_r²SCAN's_area": {"ZBL": 5.0, "Kr–C": 19.0, "Molière": 15.3}, "nuclear_stopping": {"H on Mg": {"energy_in_the_laboratory_eV": 312, "eV_Å²": {"r²SCAN": 4.88, "ZBL": 5.12}}, "Mg on H": {"energy_in_the_laboratory_eV": 7534, "eV_Å²": {"r²SCAN": 118.0, "ZBL": 124.0}}}}, {"energy_eV": 1000, "area_Å²": {"r²SCAN": 0.0578, "LDA": 0.0578, "PBE0": 0.0578, "ωB97M-V": 0.0579, "Hartree–Fock": 0.0579, "MP2": 0.0579, "CCSD(T)": 0.0578, "ZBL": 0.0575, "Kr–C": 0.0634, "Molière": 0.06}, "formulas'_errors_in_%_of_r²SCAN's_area": {"ZBL": -0.6, "Kr–C": 9.6, "Molière": 3.8}, "nuclear_stopping": {"H on Mg": {"energy_in_the_laboratory_eV": 1041, "eV_Å²": {"r²SCAN": 4.61, "ZBL": 4.58}}, "Mg on H": {"energy_in_the_laboratory_eV": 25112, "eV_Å²": {"r²SCAN": 111.0, "ZBL": 110.0}}}}]}, "electronic_states": {"about": "In r²SCAN. The screening is the energy as a share of the bare nuclei's repulsion. The spin is the excess of electrons with one spin over those with the other, or 2S. Where S² is well over S(S + 1), the determinant mixes several spin states, and its spin needn't be the true ground state's. Other methods' spins are given where their lowest configuration's differs. A dipole is positive if the second atom's end is. The next configuration's energy is over the lowest's, and is given only where one that was run lies within 1 eV. It has to differ in its numbers of σ, π, δ or φ electrons, or of doubly filled orbitals.", "values": [{"distance_Å": 0.05, "screening": 0.735, "electrons": "9 σ, 4 π", "spin": 1, "S²": 0.76, "highest_filled_level_eV": -3.53, "dipole_D": -0.05, "next_configuration_eV": 0.17, "starts_tried": 6}, {"distance_Å": 0.07, "screening": 0.665, "electrons": "9 σ, 4 π", "spin": 1, "S²": 0.76, "highest_filled_level_eV": -3.61, "dipole_D": -0.09, "next_configuration_eV": 0.28, "starts_tried": 7}, {"distance_Å": 0.1, "screening": 0.577, "electrons": "9 σ, 4 π", "spin": 1, "S²": 0.76, "highest_filled_level_eV": -3.69, "dipole_D": -0.14, "next_configuration_eV": 0.44, "starts_tried": 7}, {"distance_Å": 0.125, "screening": 0.514, "electrons": "9 σ, 4 π", "spin": 1, "S²": 0.76, "highest_filled_level_eV": -3.71, "dipole_D": -0.19, "next_configuration_eV": 0.53, "starts_tried": 7}, {"distance_Å": 0.15, "screening": 0.457, "electrons": "9 σ, 4 π", "spin": 1, "S²": 0.76, "highest_filled_level_eV": -3.69, "dipole_D": -0.24, "next_configuration_eV": 0.57, "starts_tried": 7}, {"distance_Å": 0.2, "screening": 0.362, "electrons": "9 σ, 4 π", "spin": 1, "S²": 0.76, "highest_filled_level_eV": -3.63, "dipole_D": -0.32, "next_configuration_eV": 0.57, "starts_tried": 6}, {"distance_Å": 0.25, "screening": 0.289, "electrons": "9 σ, 4 π", "spin": 1, "S²": 0.76, "highest_filled_level_eV": -3.57, "dipole_D": -0.37, "next_configuration_eV": 0.53, "starts_tried": 6}, {"distance_Å": 0.3, "screening": 0.234, "electrons": "9 σ, 4 π", "spin": 1, "S²": 0.76, "highest_filled_level_eV": -3.52, "dipole_D": -0.4, "next_configuration_eV": 0.49, "starts_tried": 6}, {"distance_Å": 0.35, "screening": 0.194, "electrons": "9 σ, 4 π", "spin": 1, "S²": 0.76, "highest_filled_level_eV": -3.49, "dipole_D": -0.41, "next_configuration_eV": 0.47, "starts_tried": 6}, {"distance_Å": 0.4, "screening": 0.165, "electrons": "9 σ, 4 π", "spin": 1, "S²": 0.76, "highest_filled_level_eV": -3.47, "dipole_D": -0.42, "next_configuration_eV": 0.49, "starts_tried": 6}, {"distance_Å": 0.45, "screening": 0.143, "electrons": "9 σ, 4 π", "spin": 1, "S²": 0.76, "highest_filled_level_eV": -3.46, "dipole_D": -0.43, "next_configuration_eV": 0.55, "starts_tried": 6}, {"distance_Å": 0.5, "screening": 0.126, "electrons": "9 σ, 4 π", "spin": 1, "S²": 0.76, "highest_filled_level_eV": -3.46, "dipole_D": -0.45, "next_configuration_eV": 0.65, "starts_tried": 6}, {"distance_Å": 0.6, "screening": 0.101, "electrons": "9 σ, 4 π", "spin": 1, "S²": 0.76, "highest_filled_level_eV": -3.49, "dipole_D": -0.48, "next_configuration_eV": 0.93, "starts_tried": 6}, {"distance_Å": 0.7, "screening": 0.0791, "electrons": "9 σ, 4 π", "spin": 1, "S²": 0.76, "highest_filled_level_eV": -3.54, "dipole_D": -0.46, "starts_tried": 6}, {"distance_Å": 0.8, "screening": 0.0595, "electrons": "9 σ, 4 π", "spin": 1, "S²": 0.76, "highest_filled_level_eV": -3.59, "dipole_D": -0.4, "starts_tried": 6}, {"distance_Å": 0.9, "screening": 0.0422, "electrons": "9 σ, 4 π", "spin": 1, "S²": 0.75, "highest_filled_level_eV": -3.65, "dipole_D": -0.31, "starts_tried": 6}, {"distance_Å": 1.0, "screening": 0.0275, "electrons": "9 σ, 4 π", "spin": 1, "S²": 0.75, "highest_filled_level_eV": -3.72, "dipole_D": -0.19, "starts_tried": 6}, {"distance_Å": 1.1, "screening": 0.0153, "electrons": "9 σ, 4 π", "spin": 1, "S²": 0.75, "highest_filled_level_eV": -3.79, "dipole_D": -0.04, "starts_tried": 6}, {"distance_Å": 1.2, "screening": 0.0057, "electrons": "9 σ, 4 π", "spin": 1, "S²": 0.75, "highest_filled_level_eV": -3.86, "dipole_D": 0.14, "starts_tried": 6}, {"distance_Å": 1.3, "screening": -0.00175, "electrons": "9 σ, 4 π", "spin": 1, "S²": 0.75, "highest_filled_level_eV": -3.94, "dipole_D": 0.34, "starts_tried": 6}, {"distance_Å": 1.4, "screening": -0.00736, "electrons": "9 σ, 4 π", "spin": 1, "S²": 0.75, "highest_filled_level_eV": -4.02, "dipole_D": 0.55, "starts_tried": 6}]}, "convergence_with_the_basis": [{"distance_Å": 0.05, "r²SCAN_eV": {"double_zeta": 2541.7, "triple_zeta": 2541.0, "quadruple_zeta": 2541.0}, "triple_over_quadruple_in_%": 0.0}, {"distance_Å": 0.2, "r²SCAN_eV": {"double_zeta": 313.0, "triple_zeta": 312.6, "quadruple_zeta": 312.5}, "triple_over_quadruple_in_%": 0.0}, {"distance_Å": 0.6, "r²SCAN_eV": {"double_zeta": 29.1, "triple_zeta": 28.98, "quadruple_zeta": 28.94}, "triple_over_quadruple_in_%": 0.1}, {"distance_Å": 1.1, "r²SCAN_eV": {"double_zeta": 2.419, "triple_zeta": 2.41, "quadruple_zeta": 2.407}, "triple_over_quadruple_in_%": 0.1}], "against_VASP": {"about": "How close VASP's PAW files can come. These are other runs than those above: r²SCAN without spin and with Fermi smearing of 0.3 eV, for the pair and its atoms, so that both codes treat spin and occupations alike. The values are free energies. VASP had its PBE-made files, a cubic box of 11 Å and the stated cutoff. Its error is against PySCF with all electrons, and includes those of its frozen cores, its overlapping spheres, its cutoff and its box, and that of PySCF's basis. The box's reached 3.5% in tests with Cs, at 3 eV. VASP's error is given as a percentage only where the all-electron repulsion is over 3 eV. A null is a run that didn't converge or finish, as VASP's may not where its spheres overlap far.", "values": [{"distance_Å": 0.25, "all_electrons_eV": 198.6, "VASP_eV": {"H and Mg at 400 eV": 96.48, "H and Mg_pv at 500 eV": 243.8, "H_h_GW and Mg_sv_GW at 900 eV": 263.4}, "error_in_%": {"H and Mg at 400 eV": -51.4, "H and Mg_pv at 500 eV": 22.8, "H_h_GW and Mg_sv_GW at 900 eV": 32.6}}, {"distance_Å": 0.3, "all_electrons_eV": 134.0, "VASP_eV": {"H and Mg at 400 eV": 76.74, "H and Mg_pv at 500 eV": 174.3, "H_h_GW and Mg_sv_GW at 900 eV": 181.5}, "error_in_%": {"H and Mg at 400 eV": -42.7, "H and Mg_pv at 500 eV": 30.1, "H_h_GW and Mg_sv_GW at 900 eV": 35.5}}, {"distance_Å": 0.35, "all_electrons_eV": 95.0, "VASP_eV": {"H and Mg at 400 eV": 62.48, "H and Mg_pv at 500 eV": 127.4, "H_h_GW and Mg_sv_GW at 900 eV": 128.1}, "error_in_%": {"H and Mg at 400 eV": -34.2, "H and Mg_pv at 500 eV": 34.1, "H_h_GW and Mg_sv_GW at 900 eV": 34.8}}, {"distance_Å": 0.4, "all_electrons_eV": 70.39, "VASP_eV": {"H and Mg at 400 eV": 51.66, "H and Mg_pv at 500 eV": 94.61, "H_h_GW and Mg_sv_GW at 900 eV": 92.3}, "error_in_%": {"H and Mg at 400 eV": -26.6, "H and Mg_pv at 500 eV": 34.4, "H_h_GW and Mg_sv_GW at 900 eV": 31.1}}, {"distance_Å": 0.45, "all_electrons_eV": 54.13, "VASP_eV": {"H and Mg at 400 eV": 43.15, "H and Mg_pv at 500 eV": 71.15, "H_h_GW and Mg_sv_GW at 900 eV": 67.89}, "error_in_%": {"H and Mg at 400 eV": -20.3, "H and Mg_pv at 500 eV": 31.4, "H_h_GW and Mg_sv_GW at 900 eV": 25.4}}, {"distance_Å": 0.5, "all_electrons_eV": 42.84, "VASP_eV": {"H and Mg at 400 eV": 36.23, "H and Mg_pv at 500 eV": 54.06, "H_h_GW and Mg_sv_GW at 900 eV": 51.01}, "error_in_%": {"H and Mg at 400 eV": -15.4, "H and Mg_pv at 500 eV": 26.2, "H_h_GW and Mg_sv_GW at 900 eV": 19.1}}, {"distance_Å": 0.6, "all_electrons_eV": 28.15, "VASP_eV": {"H and Mg at 400 eV": 25.57, "H and Mg_pv at 500 eV": 32.11, "H_h_GW and Mg_sv_GW at 900 eV": 30.56}, "error_in_%": {"H and Mg at 400 eV": -9.2, "H and Mg_pv at 500 eV": 14.1, "H_h_GW and Mg_sv_GW at 900 eV": 8.6}}, {"distance_Å": 0.7, "all_electrons_eV": 18.71, "VASP_eV": {"H and Mg at 400 eV": 17.7, "H and Mg_pv at 500 eV": 19.68, "H_h_GW and Mg_sv_GW at 900 eV": 19.26}, "error_in_%": {"H and Mg at 400 eV": -5.4, "H and Mg_pv at 500 eV": 5.2, "H_h_GW and Mg_sv_GW at 900 eV": 2.9}}, {"distance_Å": 0.8, "all_electrons_eV": 12.06, "VASP_eV": {"H and Mg at 400 eV": 11.74, "H and Mg_pv at 500 eV": 12.19, "H_h_GW and Mg_sv_GW at 900 eV": 12.17}, "error_in_%": {"H and Mg at 400 eV": -2.7, "H and Mg_pv at 500 eV": 1.1, "H_h_GW and Mg_sv_GW at 900 eV": 0.9}}, {"distance_Å": 0.9, "all_electrons_eV": 7.308, "VASP_eV": {"H and Mg at 400 eV": 7.27, "H and Mg_pv at 500 eV": 7.319, "H_h_GW and Mg_sv_GW at 900 eV": 7.35}, "error_in_%": {"H and Mg at 400 eV": -0.5, "H and Mg_pv at 500 eV": 0.1, "H_h_GW and Mg_sv_GW at 900 eV": 0.6}}, {"distance_Å": 1.0, "all_electrons_eV": 3.952, "VASP_eV": {"H and Mg at 400 eV": 4.0, "H and Mg_pv at 500 eV": 3.974, "H_h_GW and Mg_sv_GW at 900 eV": 3.977}, "error_in_%": {"H and Mg at 400 eV": 1.2, "H and Mg_pv at 500 eV": 0.6, "H_h_GW and Mg_sv_GW at 900 eV": 0.6}}, {"distance_Å": 1.1, "all_electrons_eV": 1.622, "VASP_eV": {"H and Mg at 400 eV": 1.676, "H and Mg_pv at 500 eV": 1.654, "H_h_GW and Mg_sv_GW at 900 eV": 1.642}}, {"distance_Å": 1.2, "all_electrons_eV": 0.037, "VASP_eV": {"H and Mg at 400 eV": 0.074, "H and Mg_pv at 500 eV": 0.064, "H_h_GW and Mg_sv_GW at 900 eV": 0.049}}, {"distance_Å": 1.3, "all_electrons_eV": -1.016, "VASP_eV": {"H and Mg at 400 eV": -0.992, "H and Mg_pv at 500 eV": -0.997, "H_h_GW and Mg_sv_GW at 900 eV": -1.004}}]}, "run_times": ["a free atom's levels in PySCF, in r²SCAN and then Hartree–Fock, to choose its frozen core, 2 runs (1 atoms): 2 s each on 16 vCPUs (AMD EPYC).", "all-electron runs of a free atom in PySCF: a search of its configurations in r²SCAN, and then LDA, PBE0, ωB97M-V, Hartree–Fock, MP2 and CCSD(T), 2 runs (1 atoms): 9 to 51 s each on 16 vCPUs (AMD EPYC).", "all-electron runs of the pair at each distance in PySCF: a search of its configurations in r²SCAN, and then LDA, PBE0, ωB97M-V, Hartree–Fock, MP2 and CCSD(T) (2 atoms): 160 s on 16 vCPUs (AMD EPYC).", "a search of the pair's configurations, in all-electron Hartree–Fock in PySCF (2 atoms): 12 s on 16 vCPUs (AMD EPYC).", "all-electron r²SCAN single points without spin in PySCF, of the pair and its atoms (2 atoms): 18 s on 16 vCPUs (AMD EPYC)."]}